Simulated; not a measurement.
{"title": "A matched pair for the selective deposition of Mo: MoCl₅, with BuCHCH₂ as the inhibitor, on Mo(110) and on Si₃N₄", "precursor": "MoCl₅ [molybdenum pentachloride]", "inhibitor": "BuCHCH₂ [1-hexene]", "series": ["Selective deposition: MoCl₅ [molybdenum pentachloride], after each inhibitor, on two surfaces. The first is bare Mo(110), and the second is amorphous Si₃N₄ with 4.3 NH₂ and 4.3 NH per nm²"], "method": "Plane-wave PAW DFT, on periodic slabs. Learned potentials quenched any glass and proposed the poses and paths, and r²SCAN+rVV10 refined the lowest, so it gives the structures, bond lengths and charges. The other functionals' energies are single points on those structures, with hybrids only where the slab has a gap. A lower pose or path may exist, and only a few sorts of first reaction were searched. On a layer those were up to three sorts at what is left of the surface, and one attack on the inhibitor.", "known_errors": "Such calculations failed our test of whether they predict a measured selectivity. A kinetic rule, which we fixed beforehand, turned their energies into a call of growth on one surface, on the other, or with no selectivity. It was right for 22 of 50 published cases (44%), where always saying “no selectivity” is right for 25. Of the 25 selective cases it got 6 and had 3 backwards, and it called 9 of the other 25 selective. Where all the functionals agreed it was right for 19 of 38. On 24 further cases it got 11, as does that same guess. This tests the slabs, the energies and that rule together, and says nothing of any one energy's accuracy. The simpler comparisons of rates that are given here weren't tested themselves, and neither they nor the methods' agreement should be read as a forecast of whether or where a film grows. Each surface is one small, ideal patch, which is taken to stay as it is. A rate is that of the most reactive site that was found, however scarce, so a face with few such sites can seem as reactive as one with many. Steps, grain boundaries, dirt, later reactions, the precursor's decomposition in the gas and the growth of nuclei are left out, so a ratio of first steps' rates isn't a film's selectivity. This method's transition states missed our check against measurements: r²SCAN+rVV10 put 18 of 19, mostly of small molecules on silicon and metals, lower against the gas than experiments do, and was off by 0.38 eV on average (76% of their mean size, or 3.7 decades in a rate at 250 °C), and rev-vdW-DF2 by 0.30 eV (59%). A second check judged r²SCAN+rVV10's mean errors by pass marks that we fixed beforehand. Its measurements are mostly of small molecules, and its desorptions mostly of weakly bound ones, near 200 K. The 55 free-energy barriers to desorption from metals were 22% off, mostly too high, which passes, but is no better than guessing one value for all (rev-vdW-DF2 was 30% off, mostly too low, and misses). Without Au and Ag r²SCAN+rVV10's error is 32%, which would miss. The 31 on bare oxides and graphite were 18% off, which passes (rev-vdW-DF2 was 29% off, and misses). The 20 prefactors of desorption were 1.5 decades off, mostly too high, which only just passes, but is no better than guessing one value for all. The 16 free-energy barriers to a first reaction on metals were 26% off, mostly too low, which misses (rev-vdW-DF2 was 26% off, mostly too low, and misses). The 14 free-energy barriers to a layer's decomposition on metals were 51% off, mostly too high, which misses, and is no better than guessing one value for all (rev-vdW-DF2 was 50% off, and misses). The worst was four times too high, in a perfect layer that left its fragments no free site, and 3 more layers gave no value. The 10 chances that a precursor reacts at a collision were 4.2 decades off, too high in 8, which misses, and is no better than guessing one value for all (rev-vdW-DF2 was 4.0 decades off, too high in 8, and misses). About half of those references are our estimates from the dose that saturates a face, whereas the calculation is for its best site. The 12 chances that H₂ or CH₄ reacts at a collision with a metal were 1.6 decades off, too high in 12, which passes (rev-vdW-DF2 was 1.0 decades off, too high in 10, and passes). The 43 full layers' densities were 27% off, which misses. On metals the outcome was right for 42 of 43 molecules that react on heating, and 18 of 27 that leave whole, which misses. Another 5 of its slowest cases hadn't ended. No rate was checked for a precursor of Mo, Ru or Hf, on a native oxide, or for any precursor on a layer. The Si₃N₄ slab isn't in its lowest form. The values here count from the slab as it was prepared, unless they say otherwise.", "definitions": "Energies are electronic ones, in eV, with no zero-point term. A binding energy, a top and a reaction energy count from the surface and the molecule apart, and are negative where they lie lower. A reaction's top is its highest saddle, or what stands in for one, and its products may lie higher still. Its barrier is that top above the whole molecule's bound state, as it's given. No barrier was searched between that state and the gas or a path's start, so the desorption barrier is taken as the binding's size. A reaction's values are those of the site where its path was followed, and its product may lie lower at another. A table of the fastest reaction's rates takes each method's own fastest at each temperature. But on a layer each reaction's way in from the gas was followed too, and gives the top where it's the harder step. A star marks what is bound to the surface, and ·H a molecule or ligand that has taken up a hydrogen.", "rates": {"about": "Rates are by transition-state theory, from each named method's energies on r²SCAN+rVV10's structures, with a value for each temperature. The spread is the range of the methods' logarithms. rev-vdW-DF2 and optB88-vdW are close kin, so their agreement shows little. Gases are ideal, with their translation, rigid rotation, symmetry number and spin. Calculated vibrations are r²SCAN+rVV10's harmonic ones, of the whole molecule and of the surface's light atoms that it engages. A small imaginary one counts as real, and any under 50 cm⁻¹ is raised to that. Estimated vibrations come from a rule of ours, which turns a gas's rigid motions into soft vibrations and is fitted to calculated ones, so their prefactors are only typical ones. On 919 calculated states, most of them outside that fit, it misses the free energy's thermal part by 12% on average (about 13-fold in a rate at 280 °C), and by far more with bulky ligands, so it's shifted to match a like calculated state where there is one. Every site is taken to cover 0.2 nm², to match the calculated one, to ignore its neighbours and to trap each molecule that strikes it while it's empty. Desorption follows from that by detailed balance. “At once” marks a constant over kT/h, about 10¹³ s⁻¹, where this theory fails and no spread is given. A reaction's rate is how fast an unreacted site is converted for good, if that were its only reaction. A product can fall back until its by-product leaves, or until a further step uses it up, which is assumed to take a second. Only the time that a site spends unreacted is counted, so a rate can exceed that step's. A reaction with no barrier, whose product lies below the bound molecule, is taken straight from the gas, with no wait as that molecule, so its rate is an upper limit. An H atom that splits off an arriving molecule on a metal is assumed not to return. The rate includes the wait for a molecule, so it can't exceed the collisions, and methods that all reach that limit may still differ on the barrier. Tunnelling, other conformers and a weakly bound molecule's free gliding are left out, so the spread isn't the whole error. These are single steps on an ideal face, and not rates of growth.", "celsius": [250, 400, 550], "pressures_Pa": {"inhibitor": 100}}, "surfaces": {"Mo(110)": {"is": "bare Mo(110)", "work_function_eV": {"r²SCAN+rVV10": 4.74}}, "Si₃N₄": {"is": "amorphous Si₃N₄ with 4.3 NH₂ and 4.3 NH per nm²", "note": "This is one patch of 1.2 nm² of one glass, whose sites differ from each other and from other patches'. Its top has tetrahedra that share an edge, which may be unusually reactive.", "slab's_band_edges_from_the_vacuum_eV": {"r²SCAN+rVV10": {"highest_filled": -4.53, "lowest_empty": -0.76}, "HSE06-D3(BJ)": {"highest_filled": -5.15, "lowest_empty": -0.75}}}}, "precursor_on_the_clean_surfaces": {"Mo(110)": {"cell": "1.12 nm², 64 atoms before the gas, 3×3 k-points and 510 eV", "doubts": ["Some of these results are doubtful; see the notes after them."], "whole_molecule": {"held_by": "4 bonds between its Mo and the face's Mo and 8 bonds between its Cl and the face's Mo", "shortest_distances_Å": {"its Mo to the face's Mo": 2.58, "its Cl to the face's Mo": 2.41}, "its_most_stretched_bond": "Mo–Cl, by 16%", "bader_charge_of_the_bound_molecule_e": -1.8, "binding_energy_eV": {"r²SCAN+rVV10": -6.78, "rev-vdW-DF2": -6.31, "optB88-vdW": -6.23, "spread": "0.55 eV (8%)"}, "vibrations": "calculated", "desorption": {"log10_prefactor_per_second_at_400_C": 17.4, "log10_rate_constant_per_second": {"r²SCAN+rVV10": [-46.6, -32.3, -23.3], "rev-vdW-DF2": [-42.0, -28.8, -20.4], "optB88-vdW": [-41.3, -28.2, -19.9], "spread": [5.3, 4.1, 3.4]}}}, "fastest_reaction_by_r²SCAN+rVV10_at_400_C": {"equation": "MoCl₅ → MoCl₄* + Cl*", "doubts": ["Some of these results are doubtful; see the notes after them."], "sort": "scission of its Mo–Cl bond", "bader_charge_of_the_gas's_atoms_at_its_end_e": -2.19, "reaction_energy_eV": {"r²SCAN+rVV10": -7.56, "rev-vdW-DF2": -6.98, "optB88-vdW": -6.85, "spread": "0.71 eV (9%)"}, "vibrations": "calculated", "notes_on_the_results": {"doubts": ["No barrier was found on the path to its product, so its rate is an upper limit."]}}, "notes_on_the_results": {"doubts": ["The search for poses also met a reacted state (MoCl₅ → MoCl₃* + Cl* + Cl*) at about -7.7 eV in r²SCAN+rVV10, below the bound molecule and every product on the surface that is given. No path to it is given, so the molecule may be held more firmly than these values and rates suggest."]}}, "Si₃N₄": {"cell": "1.16 nm², 105 atoms before the gas, 1×1 k-points and 510 eV", "doubts": ["Some of these results are doubtful; see the notes after them."], "whole_molecule": {"held_by": "1 bond between its Mo and the face's N and 2 hydrogen bonds between its Cl and the face's H", "shortest_distances_Å": {"its Mo to the face's N": 1.88, "its Cl to the face's H": 2.08}, "its_most_stretched_bond": "Mo–Cl, by 10%", "bader_charge_of_the_bound_molecule_e": -0.68, "binding_energy_eV": {"r²SCAN+rVV10": -2.49, "rev-vdW-DF2": -2.27, "optB88-vdW": -2.47, "HSE06-D3(BJ)": -2.83, "spread": "0.56 eV (22%)"}, "vibrations": "calculated", "desorption": {"log10_prefactor_per_second_at_400_C": 18.3, "log10_rate_constant_per_second": {"r²SCAN+rVV10": [-4.3, 0.8, 3.9], "rev-vdW-DF2": [-2.2, 2.4, 5.2], "optB88-vdW": [-4.1, 0.9, 4.1], "HSE06-D3(BJ)": [-7.5, -1.8, 1.9], "spread": [5.3, 4.2, 3.3]}}}, "fastest_reaction_by_r²SCAN+rVV10_at_400_C": {"equation": "N–H* + MoCl₅ → N–MoCl₄* + HCl", "sort": "exchange of its Cl with the face's N–H", "lengths_at_its_top_Å": {"N–H, parting": 3.25, "Mo–Cl, parting": 3.53, "Mo–N, forming": 1.92}, "vibrations": "calculated", "log10_prefactor_per_second_at_400_C": 12.4, "notes_on_the_results": {"doubts": ["At its path's end the HCl has given its proton to another atom, so its desorption energy includes its forming again."]}}, "other_reactions": [{"equation": "MoCl₅ → MoCl₅*, with new covalent bonds", "r²SCAN+rVV10": {"reaction_energy_eV": -1.59}, "notes_on_the_results": {"doubts": ["At 400 °C its product mostly falls back."]}}], "notes_on_the_results": {"doubts": ["One of the face's protons moved to, or well towards, another atom under the bound molecule. The binding includes that, and no barrier to it was searched for."]}}}, "inhibitor_on_the_clean_surfaces": {"Mo(110)": {"cell": "1.12 nm², 64 atoms before the gas, 3×3 k-points and 510 eV", "whole_molecule": {"held_by": "5 bonds between its C and the face's Mo", "shortest_distances_Å": {"its C to the face's Mo": 2.18}, "its_most_stretched_bond": "C–C, by 14%", "bader_charge_of_the_bound_molecule_e": -0.88, "binding_energy_eV": {"r²SCAN+rVV10": -2.31, "rev-vdW-DF2": -2.02, "optB88-vdW": -1.94, "spread": "0.37 eV (16%)"}, "vibrations": "calculated", "desorption": {"log10_prefactor_per_second_at_400_C": 18.7, "log10_rate_constant_per_second": {"r²SCAN+rVV10": [-3.6, 4.5], "rev-vdW-DF2": [-0.9, 3.5, 6.3], "optB88-vdW": [-0.1, 4.1, 6.8]}}}, "fastest_reaction_by_r²SCAN+rVV10_at_400_C": {"equation": "BuCHCH₂ → C₆H₁₁* + H*, by C–H scission", "sort": "scission of one of its C–H bonds", "lengths_at_its_top_Å": {"C–H, parting": 1.62}, "bader_charge_of_the_gas's_atoms_at_its_end_e": -1.56, "barrier_eV": {"r²SCAN+rVV10": 0.44, "rev-vdW-DF2": 0.44, "optB88-vdW": 0.52, "spread": "0.08 eV (18%)"}, "top_eV": {"r²SCAN+rVV10": -1.86, "rev-vdW-DF2": -1.58, "optB88-vdW": -1.42, "spread": "0.44 eV (24%)"}, "reaction_energy_eV": {"r²SCAN+rVV10": -2.89, "rev-vdW-DF2": -2.53, "optB88-vdW": -2.38, "spread": "0.51 eV (18%)"}, "vibrations": "calculated", "log10_prefactor_per_second_at_400_C": 13.1}, "log10_rate_of_the_fastest_reaction_per_site_per_second": {"r²SCAN+rVV10": [5.4, 5.3, 5.3], "rev-vdW-DF2": [5.4, 5.3, 5.3], "optB88-vdW": [5.4, 5.3, 5.3], "spread": [0.0, 0.0, 0.0]}}, "Si₃N₄": {"cell": "1.16 nm², 105 atoms before the gas, 1×1 k-points and 510 eV", "whole_molecule": {"held_by": "no bond or hydrogen bond, going by distances", "shortest_distances_Å": {"its H to the face's N": 2.58}, "bader_charge_of_the_bound_molecule_e": -0.01, "binding_energy_eV": {"r²SCAN+rVV10": -0.65, "rev-vdW-DF2": -0.61, "optB88-vdW": -0.8, "HSE06-D3(BJ)": -0.79, "ωB97M-V": -0.72, "spread": "0.19 eV (29%)"}, "vibrations": "calculated", "desorption": {"log10_prefactor_per_second_at_400_C": 16.5, "log10_rate_constant_per_second": {"r²SCAN+rVV10": [11.6, 12.7, "at once"], "rev-vdW-DF2": [12.0, 13.0, "at once"], "optB88-vdW": [10.1, 11.5, 12.4], "HSE06-D3(BJ)": [10.2, 11.7, 12.5], "ωB97M-V": [10.9, 12.2, 12.9], "spread": [1.9, null]}}}, "fastest_reaction_by_r²SCAN+rVV10_at_400_C": {"equation": "N–H* + BuCHCH₂ → N–(BuCHCH₂·H)*", "sort": "addition of the face's N–H across its C=C bond", "lengths_at_its_top_Å": {"N–H, parting": 1.28, "H–C, forming": 1.43, "C–N, forming": 1.91}, "bader_charge_of_the_gas's_atoms_at_its_end_e": 0.41, "barrier_eV": {"r²SCAN+rVV10": 2.04, "rev-vdW-DF2": 1.97, "optB88-vdW": 2.07, "HSE06-D3(BJ)": 2.27, "ωB97M-V": 2.42, "spread": "0.45 eV (22%)"}, "top_eV": {"r²SCAN+rVV10": 1.39, "rev-vdW-DF2": 1.36, "optB88-vdW": 1.26, "HSE06-D3(BJ)": 1.48, "ωB97M-V": 1.7, "spread": "0.44 eV (32%)"}, "reaction_energy_eV": {"r²SCAN+rVV10": -1.08, "rev-vdW-DF2": -0.96, "optB88-vdW": -1.1, "HSE06-D3(BJ)": -1.18, "ωB97M-V": -1.12, "spread": "0.22 eV (20%)"}, "vibrations": "calculated", "log10_prefactor_per_second_at_400_C": 10.4}, "log10_rate_of_the_fastest_reaction_per_site_per_second": {"r²SCAN+rVV10": [-14.4, -11.4, -9.5], "rev-vdW-DF2": [-14.1, -11.2, -9.5], "optB88-vdW": [-13.2, -10.5, -8.8], "HSE06-D3(BJ)": [-15.3, -12.1, -10.1], "ωB97M-V": [-17.4, -13.8, -11.4], "spread": [4.2, 3.3, 2.6]}}}, "inhibitor_layers": {"Mo(110)": {"form": "a layer of whole BuCHCH₂ molecules (BuCHCH₂ → BuCHCH₂*)", "doubts": ["Some of these results are doubtful; see the notes after them."], "molecules_in_the_cell": 5, "molecules_per_nm2": 3.3, "height_Å": 6.2, "bonds_to_the_face": {"C–Mo": {"for_each_molecule": 4.2, "mean_Å": 2.35}}, "share_of_the_face_hidden_from_above": 0.94, "widest_opening_from_above_Å": 1.2, "widest_opening_with_one_missing_Å": 3.6, "energy_of_adding_the_first_eV": {"r²SCAN+rVV10": -2.4, "rev-vdW-DF2": -2.12, "optB88-vdW": -2.02, "spread": "0.38 eV (16%)"}, "notes_on_the_results": {"doubts": ["By r²SCAN+rVV10's rates BuCHCH₂ → C₆H₁₁* + ½ H₂ (by scission of one of its C–H bonds) is likelier than this form, but didn't hold in the layer's calculation."]}}, "Si₃N₄": {"no_layer": "No layer was built, since by r²SCAN+rVV10 the whole molecule leaves within a second even at 100 °C, and no reaction that was found would leave a lasting product within an hour at 1 kPa and up to 400 °C."}}, "precursor_on_a_layer_with_one_molecule_missing": {"Mo(110)": {"note": "These take the layer as given, though r²SCAN+rVV10 doesn't show it to stay at 250 or 400 or 550 °C.", "cell": "1.54 nm², with 160 atoms in the slab and its layer, 2×2 k-points and a cutoff of 510 eV", "doubts": ["Some of these results are doubtful; see the notes after them."], "whole_molecule": {"held_by": "bonding of its Mo to the face's Mo and bonding of its Cl to the face's Mo", "shortest_distances_Å": {"its Mo to the face's Mo": 2.53}, "bader_charge_of_the_bound_molecule_e": -2.17, "binding_energy_eV": {"r²SCAN+rVV10": -6.43, "rev-vdW-DF2": -5.98, "optB88-vdW": -6.0, "spread": "0.45 eV (7%)"}, "vibrations": "estimated", "desorption": {"log10_prefactor_per_second_at_400_C": 18.1, "log10_rate_constant_per_second": {"r²SCAN+rVV10": [-42.6, -29.1, -20.5], "rev-vdW-DF2": [-38.2, -25.6, -17.7], "optB88-vdW": [-38.5, -25.8, -17.9], "spread": [4.4, 3.5, 2.8]}}}, "reactions": "No further reaction was searched, since in the learned potential the precursor reacts freely with the face itself. The products of scission of its Mo–Cl bond didn't keep their bonds as DFT relaxed them.", "notes_on_the_results": {"doubts": ["The search moved inhibitors by up to 2.0 Å across the face, and the energies include that. No barrier to those moves was calculated, so the layer may block more than this shows."]}}}, "comparison": {"about": "These are calculated steps on ideal slabs, and no forecast of whether or where a film grows, even where the methods agree. A rule that we built on such steps called 22 of 50 published cases of selective deposition rightly (44%), where always saying “no selectivity” gets 25. What follows comes from the same states as the rates above. The precursor's uptake is how often an empty site gains it for at least a second. Where the bound molecule stays that long, every collision is assumed to count, less any that a calculated saddle before that state turns back. Otherwise it's the collisions times the chance of its likeliest reaction that leaves its central atom there. It has a range where a product can fall back or carry that atom off, or where the whole molecule, if it ignored its neighbours, would fill most sites but leaves within a second, as the further step that uses that state up takes a second or no time. Where r²SCAN+rVV10 has a by-product leave within that second, its calculated exit is the further step, and gives no range. By our own criterion the inhibitor stays where a lone molecule takes the layer's form within 100 s at 100 Pa, and then can't return to the gas within a second. A form that loses an H to a metal, or an acidic one to a bare metallic nitride's N or a metal's adsorbed O (whose hop to the metal is assumed), stays instead unless it's over 0.2 eV uphill in free energy, with that H adsorbed or gone as H₂ at 0.1 Pa, and always where we lack the H's energy. The layer is then taken to be complete, unless heat removes one of its molecules, or takes one over the top of a scission on a metal (other than a β hydrogen's), within a second, which may only thin it, and the precursor then has no rate. Nor has it where a form that wouldn't last crosses such a top, or loses one of two fragments other than H, sooner than it returns to the gas. Otherwise, where no form stays the surface is taken to be clean, though a few molecules may still break there, and where only another form does, whose layer wasn't calculated, the precursor has no rate. A layer is full by our own cut-off on what a further molecule gains, and a missing molecule's site is as it was before the inhibitor came. Further bonds, cross-links and reactions of a molecule's leftover ligands are left out, and only a few sorts of loss were searched. A form that has given off a by-product is assumed not to return, though on a hydroxylated oxide it might, by taking a neighbouring OH's proton.", "the_inhibitor's_fate": {"Mo(110)": {"r²SCAN+rVV10": ["is thinned by heat", "stays in another form", "stays in another form"], "rev-vdW-DF2": ["is thinned by heat", "stays in another form", "stays in another form"], "optB88-vdW": ["is thinned by heat", "stays in another form", "stays in another form"]}, "Si₃N₄": {"r²SCAN+rVV10": ["reacts too slowly to stay", "reacts too slowly to stay", "reacts too slowly to stay"], "rev-vdW-DF2": ["reacts too slowly to stay", "reacts too slowly to stay", "reacts too slowly to stay"], "optB88-vdW": ["reacts too slowly to stay", "reacts too slowly to stay", "reacts too slowly to stay"], "HSE06-D3(BJ)": ["reacts too slowly to stay", "reacts too slowly to stay", "reacts too slowly to stay"], "ωB97M-V": ["reacts too slowly to stay", "reacts too slowly to stay", "reacts too slowly to stay"]}}, "log10_of_the_precursor's_uptake_on_Mo(110)_over_that_on_Si₃N₄": {"without the inhibitor": {"r²SCAN+rVV10": [0.0, 0.1, 0.5], "rev-vdW-DF2": [0.0, 0.5, "0.4 to 1.4"], "optB88-vdW": [0.0, 0.0]}}, "at_400_C": {"the inhibitor": "By r²SCAN+rVV10, on Mo(110) the inhibitor stays in another form, and on Si₃N₄ it reacts too slowly to stay.", "without the inhibitor": "By r²SCAN+rVV10, on Mo(110) the precursor binds by 6.8 eV and stays, and is assumed to be taken up at every collision, which is an upper limit, as any barrier on its way in is left out. On Si₃N₄ the precursor is taken up by reacting (N–H* + MoCl₅ → N–MoCl₄* + HCl), at about 10^4 s⁻¹. On Si₃N₄ that uptake is an empty site's, but most sites hold the whole molecule, and so react at about 10^2 s⁻¹. Its calculated uptake is within tenfold on the two by all 3 methods. It's over 1 s⁻¹ on both by all 3 methods."}}, "run_times": {"about": "Measured hours of all the calculations that this pair draws on, most of which other records share. A card is a GPU.", "programs": ["dft", "dft", "PET-MAD-S 1.6.0", "simple-dftd3 1.7"], "r²SCAN+rVV10": {"core_hours": 1104.56}, "rev-vdW-DF2": {"core_hours": 80.08}, "optB88-vdW": {"core_hours": 82.09}, "HSE06-D3(BJ)": {"core_hours": 4.35, "card_hours": 0.06}, "ωB97M-V": {"core_hours": 12.48, "card_hours": 0.01}, "searches, and other runs": {"core_hours": 301.24, "card_hours": 0.18}}}